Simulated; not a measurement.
{"material": "amorphous Si₆₆Al₂₂Ca₁₂ oxide", "nominal_atomic_percent": {"Al": 7.94, "Ca": 4.33, "O": 63.9, "Si": 23.83}, "how_its_cells_were_made": "The learned potential PET-MAD-S 1.6 cooled 6 melts of about 101 atoms (starting temperature 4000 to 4400 K) at 87 to 97 K/ps, with its pressure corrected to DFT's, to 45% of their starting temperature, and then to 300 K in a few ps. VASP, in r²SCAN+rVV10 without spin, then relaxed each glass's atoms and volume at 0 K. Springs kept the hot anions from pairing. So fast a quench leaves more disorder than a real glass has, and the composition may really crystallise or unmix.", "cell": "Number 3 of 6. One cell's values scatter about the glass's.", "atoms_in_the_cell": {"Al": 8, "Ca": 4, "O": 64, "Si": 24}, "structure": {"method": "A learned potential's quench, last relaxed in r²SCAN+rVV10 by our DFT code.", "cubic_cell_side_angstrom": 11.103, "positions_angstrom": {"Al": [[6.99, 5.55, 7.48], [3.51, 3.06, 9.11], [5.61, 10.19, 1.2], [2.46, 1.34, 4.21], [2.22, 8.84, 9.65], [5.67, 5.69, 3.64], [4.35, 8.45, 3.77], [4.09, 6.45, 6.19]], "Ca": [[11.03, 2.87, 4.41], [9.29, 4.31, 1.73], [5.07, 7.82, 8.82], [9.71, 4.11, 8.2]], "O": [[3.05, 7.25, 9.93], [0.32, 3.93, 6.5], [4.99, 2.34, 1.26], [2.88, 5.13, 5.76], [9.88, 10.74, 9.83], [3.01, 9.1, 4.58], [9.55, 4.67, 4.01], [9.54, 8.96, 7.87], [10.63, 0.25, 7.47], [9.61, 4.85, 10.63], [2.26, 5.88, 0.96], [6.91, 4.76, 4.29], [8.2, 4.68, 6.48], [7.96, 10.86, 7.98], [3.35, 1.34, 9.49], [4.91, 7.0, 4.67], [2.98, 4.44, 10.05], [0.39, 6.58, 10.15], [5.73, 0.95, 7.1], [5.23, 3.24, 9.15], [10.36, 9.39, 0.8], [1.13, 8.3, 8.42], [6.58, 0.83, 3.98], [7.41, 4.7, 8.96], [1.02, 1.05, 3.08], [7.59, 2.54, 2.32], [3.6, 0.73, 2.9], [11.1, 0.86, 0.6], [9.0, 7.43, 10.02], [7.13, 2.97, 11.04], [1.36, 10.0, 10.57], [1.17, 1.02, 5.53], [5.52, 9.61, 2.96], [3.49, 10.45, 6.93], [1.6, 5.71, 7.9], [2.17, 3.2, 4.11], [3.4, 7.88, 6.88], [2.32, 2.06, 0.99], [6.76, 0.38, 1.11], [5.3, 5.94, 7.3], [4.77, 6.07, 0.13], [5.42, 10.12, 5.43], [1.17, 9.54, 6.26], [5.58, 8.6, 0.46], [10.02, 6.82, 1.28], [4.3, 4.67, 3.45], [3.86, 1.36, 5.3], [5.81, 0.17, 9.54], [7.53, 2.14, 8.66], [3.78, 9.68, 9.42], [1.1, 7.98, 2.17], [4.17, 11.1, 0.49], [3.75, 7.61, 2.21], [10.15, 10.45, 5.2], [2.69, 3.29, 7.61], [9.9, 8.8, 3.19], [8.44, 2.56, 4.81], [7.54, 7.2, 7.84], [9.04, 0.45, 3.2], [10.2, 6.49, 7.93], [7.78, 9.59, 4.34], [11.04, 3.1, 1.99], [2.0, 5.91, 3.53], [6.18, 6.66, 2.28]], "Si": [[7.95, 1.59, 3.61], [10.01, 6.38, 10.78], [8.3, 4.28, 4.89], [3.18, 5.83, 10.72], [0.32, 10.91, 6.1], [3.69, 1.37, 1.47], [5.17, 7.21, 1.2], [9.52, 10.51, 8.29], [6.75, 0.76, 8.32], [4.57, 0.29, 6.18], [6.75, 3.34, 9.49], [9.29, 10.09, 3.94], [4.19, 0.07, 9.87], [11.02, 10.54, 10.97], [9.0, 7.55, 8.4], [6.58, 2.0, 1.11], [10.63, 8.24, 1.87], [0.63, 6.81, 8.54], [0.8, 1.8, 1.67], [1.78, 4.39, 6.95], [2.2, 6.82, 2.23], [6.38, 10.36, 4.19], [2.86, 4.62, 4.12], [2.73, 9.21, 6.18]]}}, "density": {"method": "The volume that VASP's r²SCAN+rVV10 gave after the learned potential's quench.", "known_error": "It was 4% from the measured density (root mean square) in 45 oxide glasses and dense films.", "g_per_cm3": 2.52}, "thermal_conductivity": {"method": "Calculated by the harmonic theory of Allen and Feldman, in r²SCAN+rVV10 without spin, by our plane-wave PAW DFT code. That relaxed the cell's atoms again at its volume, to 0.003 eV/Å, and found its force constants by perturbation theory, at 500 eV and Γ. They were interpolated to 4×4×4 wavevectors, with the long-ranged forces of the Born charges. A mode's diffusivity sums its couplings to the others by the heat flux, and we gave that sum's delta function a Gaussian's standard deviation of 1.4 meV, which is four spacings of the lower half of the modes. The modes have Bose–Einstein statistics, and the structure is frozen at every temperature. Anharmonicity, the long free paths of sound waves, any electrons' heat and a film's interfaces are left out.", "known_error": "It usually reads low, and it failed its check on films. For about 55 bulk oxide glasses at room temperature, it gave a median 0.8 of the measured value, and 0.65 to 1.1 for eight in ten. About a quarter of those were measured as diffusivities, which we multiplied by our own heat capacities. For 19 oxide and nitride films the median was 0.8 too, but that range was 0.5 to 1.6, and it predicted the changes between one laboratory's films no better than assuming none. In–Zn and In–Ga–Zn oxides read 0.45 to 0.75, and no oxide of Hf or Zr could be checked. Other temperatures are nearly unchecked, and the cold values can be much lower still, as Si₃N₄'s was at 100 K.", "at_300_k_w_per_m_k": 0.908, "along_x_y_and_z_at_300_k_w_per_m_k": [0.911, 0.834, 0.977], "by_temperature_w_per_m_k": {"100 K": 0.451, "150 K": 0.63, "200 K": 0.754, "250 K": 0.842, "300 K": 0.908, "400 K": 0.996, "500 K": 1.05, "600 K": 1.09}}, "dielectric_response": {"method": "Perturbation theory in r²SCAN+rVV10 by our DFT code, on a shifted 2×2×2 mesh, with the ions' part from the harmonic modes at Γ. One soft mode can dominate that part in a cell.", "known_error": "These weren't themselves checked against measurements. In 356 oxide cells both constants were a median 2% above those of a method in VASP, whose static constant erred by about 25% against measured oxides. That one was 1.6 to 1.8 times too high for five of nine films with much La or Zr, and only 0.4 to 0.6 of the four highest measured constants, those of Nb₂O₅, SrTa₂O₆, LaLuO₃ and a bismuth borate.", "electronic_dielectric_constant": 2.38, "static_dielectric_constant": 5.56, "mean_born_charges_e": {"Al": 2.7, "Ca": 2.36, "O": -1.66, "Si": 3.13}}, "run_times": ["r²SCAN+rVV10 relaxation, perturbation theory with a field and Allen–Feldman sums in our DFT code (100 atoms): 375 s on 16 vCPUs (AMD EPYC)."]}